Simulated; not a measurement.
{"fragment": "Ru(CH3C(CH)C(CH2)CH3)(CO)3", "formula": "RuC9H9O3", "face": "Ru(0001)", "about": "Part of a network of reactions for the thermal atomic layer deposition of Ru on itself. The slab was cut from the crystal at rev-vdW-DF2's lattice (a = 2.711, c = 4.276 Å), and is 6.4 Å thick, with its lowest 50% of atoms held. In rev-vdW-DF2's tests of this slab with Cl, CO and an adatom, a finer k-mesh than the energies' moved an energy of adsorption by up to 0.01 eV (0.5%), a wider cell (where the site was the same) by 0.01 eV (0.6%), and more held layers by 0.07 eV (3.3%), where the percentages are of those energies' mean size.", "method": "Plane-wave PAW DFT. rev-vdW-DF2 made the structures and vibrations, from starts that learned potentials proposed, and r²SCAN+rVV10, optB88-vdW and RPBE are single points on those structures. optB88-vdW is close kin to rev-vdW-DF2, so their agreement shows little, and RPBE has no dispersion, so it binds large fragments too weakly. A star marks what is adsorbed. Each fragment is alone in its cell on a clean face, where a film that grows is crowded and rough. Energies are electronic, with no zero-point energy unless they say so. The slab is Ru100, with its lowest 50 atoms held, in a cell of 1.59 nm² by 25 Å, with a dipole correction. Its k-mesh is 2×2 shifted for structures and 3×3 shifted for energies, which are extrapolated from a Gaussian smearing of 0.2 eV. Each energy had a search for lower electronic states. rev-vdW-DF2's also tested for a magnet, and the other methods have spin only where it found one. Free molecules and solids were relaxed in rev-vdW-DF2 too, in cells and meshes of their own, and each method has one cutoff for them and the slab. Atoms count as bonded within 1.22 times the sum of their covalent radii plus 0.1 Å, and hollows of different stacking aren't told apart. Wavenumbers are with the slab held still, so by the reduced mass the stretch of a bond to one of its atoms is too low, by up to about half where that atom is much the lighter.", "search": "The learned potential PET-MAD relaxed 64 starts, which were made by docking it at random sites. It then tried 32 changes to the lowest. Another learned potential relaxed 96 more starts. DFT relaxed 4 of the proposed structures.", "known_errors": ["Against 9 binding energies of H, O and small molecules on Ru, Rh and Ir, derived from measurements, the mean absolute error was 0.33 eV (29% of the mean size) in rev-vdW-DF2, 0.49 (43%) in r²SCAN+rVV10, 0.33 (29%) in optB88-vdW and 0.29 (25%) in RPBE. In rev-vdW-DF2, all of them were too strong. RPBE's error is mostly that of NH₃ and two alkanes, which it binds too weakly or not at all. In rev-vdW-DF2, 7 differences between them of over 0.2 eV (0.61 on average) were 25% off, and 100% had the right sign. So rev-vdW-DF2 missed our pass mark (0.2 eV and 25%, with differences under 50% off and 85% right in sign). Trends between faces are barely tested. No measured case had a halogen, a precursor or a large ligand, or was on Mo or a compound.", "In all 26 whole reactions that were checked against tabulated enthalpies (of metal halides, carbonyls and RuO₄), all four methods put the way from the gaseous precursor to the film too far uphill, by a mean 1.6 to 1.9 eV a molecule (47% to 57% of the mean size). Their spread doesn't show this error, and how it's shared among the steps is unknown.", "A random 75 early fragments were searched again, about three times as hard and from another seed. In rev-vdW-DF2 that found a state over 0.1 eV lower (3% of a mean formation energy) in 6 of them, by at most 0.8 eV. The larger ones among them had had about 50 to 65 starts on PET-MAD, where later ones have 112."], "first_starts_that_became_something_else_on_PET-MAD": {"Ru(CH3C(CH)C(CH2)CH3)(CO)2* + CO*": 24, "Ru(CH3C(CH)C(CH2)CH3)(OCCO)(CO)*": 1, "Ru(CH3C(CH2)C(CH3)CHCO)(CO)2*": 1, "Ru(CO)3* + CH3C(CH)C(CH2)CH3*": 1, "others": 2}, "formation_energy_eV": {"reaction": "Ru(solid) + 9 CH4(g) + 3 H2O(g) → Ru(CH3C(CH)C(CH2)CH3)(CO)3* + 16.5 H2(g)", "rev-vdW-DF2": 7.72, "r²SCAN+rVV10": 8.58, "optB88-vdW": 7.61, "RPBE": 11.39, "range": "3.78 eV, 43% of their mean size (0.97 eV without RPBE)", "signs": "agree"}, "in_rev-vdW-DF2": {"bonded": "Ru to 3 Ru; C to 3 Ru (×2); C to 1 Ru (×3); O to 1 Ru", "bonds_to_the_slab_Å": {"Ru1–Ru(s)": [2.63, 2.78, 2.89], "C2–Ru(s)": [2.1, 2.32, 2.39], "C4–Ru(s)": [2.2], "C9–Ru(s)": [2.47], "C10–Ru(s)": [2.19], "C21–Ru(s)": [2.08, 2.38, 2.53], "O22–Ru(s)": [2.2]}, "own_bonds_Å": {"Ru1–C2": 2.42, "C2–H3": 1.15, "C2–C4": 1.46, "C4–C5": 1.51, "C4–C9": 1.47, "C9–C10": 1.43, "C9–C13": 1.51, "Ru1–C17": 1.87, "C17–O18": 1.16, "Ru1–C19": 1.9, "C19–O20": 1.16, "Ru1–C21": 1.97, "C21–O22": 1.24}, "bader_charge_e": -0.98, "bader_charges_e": {"Ru1": 0.59, "C2": -0.43, "C4": -0.08, "C5": 0.02, "C9": -0.07, "C10": -0.15, "C13": -0.02, "C17": 0.88, "O18": -1.11, "C19": 0.91, "O20": -1.11, "C21": 0.48, "O22": -1.08}, "work_function_eV": {"clean": 5.29, "with_it": 5.02}, "d_band_centre_of_the_bonded_atoms_when_clean_eV": -1.46, "largest_move_of_a_slab_atom_Å": 0.09, "wavenumbers_cm-1": "29 41 51 53 75 82 102 120 138 142 149 179 220 222 276 287 310 317 329 343 371 378 382 418 438 447 473 488 507 531 543 558 573 704 713 829 874 904 955 961 978 995 1067 1161 1202 1274 1312 1343 1354 1370 1412 1420 1427 1442 1465 1933 1983 2458 2548 2908 2934 2971 2980 3007 3030 3063", "poses_and_their_eV_above_it_on_the_structures_mesh": [["Ru to 3 Ru; C to 3 Ru (×2); C to 1 Ru (×3); O to 1 Ru", 0.0], ["Ru to 3 Ru; C to 3 Ru; C to 1 Ru (×4)", 0.03], ["Ru to 3 Ru; C to 3 Ru; C to 1 Ru (×3); C to 2 Ru; O to 1 Ru", 0.08], ["Ru to 3 Ru; C to 3 Ru (×2); H to 1 Ru; C to 1 Ru; C to 2 Ru; O to 1 Ru (×2)", 0.16]], "structure_Å": "Ru1 0.00 0.00 2.28; C2 -1.27 -1.96 1.64; H3 -2.27 -1.50 1.95; C4 -1.17 -3.31 2.19; C5 -2.27 -3.78 3.12; H6 -3.21 -3.25 2.92; H7 -2.47 -4.86 3.03; H8 -1.99 -3.58 4.18; C9 0.11 -4.02 2.23; C10 1.38 -3.35 2.24; H11 2.22 -3.93 2.64; H12 1.40 -2.29 2.49; C13 0.11 -5.46 2.67; H14 1.12 -5.88 2.71; H15 -0.55 -6.15 2.05; H16 -0.35 -5.56 3.67; C17 1.64 0.31 3.13; O18 2.63 0.55 3.69; C19 -0.88 0.01 3.96; O20 -1.42 0.05 4.99; C21 -0.46 1.83 1.73; O22 -0.36 2.99 2.16; Ru(s) -0.17 -1.27 -0.01; Ru(s) -1.50 1.11 0.08; Ru(s) 1.22 1.04 0.02; Ru(s) -2.86 -1.25 0.02; Ru(s) -1.50 -3.62 0.04; Ru(s) 1.24 -3.61 0.07; Ru(s) -0.14 3.46 0.03"}, "run_times": ["a search for a fragment's poses with the learned potential PET-MAD (122 atoms): 859 s on 16 vCPUs (AMD EPYC).", "relaxations with a learned potential, and not DFT (122 atoms): 33 s on one shared H100.", "rev-vdW-DF2 relaxation of a slab, 5 runs (100 to 122 atoms): 82 to 524 s each on 16 vCPUs (AMD EPYC).", "rev-vdW-DF2 single point on a slab, with a search for lower electronic states, 3 runs (100 to 122 atoms): 47 to 1,019 s each on 16 vCPUs (AMD EPYC).", "r²SCAN+rVV10 single point on a slab, with a search for lower electronic states, 2 runs (100 to 122 atoms): 266 to 411 s each on 16 vCPUs (AMD EPYC).", "optB88-vdW single point on a slab, with a search for lower electronic states, 2 runs (100 to 122 atoms): 78 to 160 s each on 16 vCPUs (AMD EPYC).", "RPBE single point on a slab, with a search for lower electronic states, 2 runs (100 to 122 atoms): 54 to 114 s each on 16 vCPUs (AMD EPYC).", "a run of the DFT code that needed more memory (122 atoms): 770 s on 16 vCPUs (AMD EPYC).", "rev-vdW-DF2 single point on a slab, with a search for lower electronic states (122 atoms): 344 s on 32 vCPUs (AMD EPYC).", "rev-vdW-DF2 force constants of an adsorbate by finite differences in the DFT code, 4 runs (122 atoms): 960 to 1,548 s each on 16 vCPUs (AMD EPYC)."]}